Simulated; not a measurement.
{"formula": "TlAlVF6", "space_group": "Imma", "property": "magnetic ground state among collinear orders", "method": {"name": "r²SCAN+U (U = 1 eV on V)", "program": "dft", "known_error": "On oxides and halides with a U in our tests, it told rightly whether a magnet has a net moment or is an antiferromagnet in 158 of 184, missed measured ordered moments by 0.3 μB on average, and gave an order to 10 of 11 that really have none. Its competing phases and elements may have used any of our builds. Put on one zero, their energies agreed within 0.13 meV per atom in nine of ten, but about one magnetic run in fifty ended in another state."}, "notes": ["The moments are spins alone, and a site's is that within a sphere whose radius is about 0.4 of its atom's shortest bond.", "The values with spin–orbit coupling rest on a further run, with no atom moved and the spins started along c. All the others leave it out.", "In our tests on five chlorides and bromides, the gap in r²SCAN with a U was up to 1.5 eV too narrow. We have tested no fluoride, whose gap may be several eV too narrow.", "With spin–orbit coupling a gap in r²SCAN+U is usually too narrow, so it needn't be nearer the real one than the gap without."], "caution": "Some of these results are doubtful; see the notes after them.", "values": {"magnetic_order": "antiferromagnetic", "kind_of_order_is_decided_in_this_method": true, "net_moment_μB_per_formula_unit": 0.0, "site_moments_μB": {"V": [2.26, -2.26]}, "with_spin_orbit": {"sizes_of_spin_moments_μB": {"V": 2.26}}, "without_it_on_the_same_k_points": {"sizes_of_spin_moments_μB": {"V": 2.26}}, "list_of_orders": [{"order": "spins opposed in all of the V–V pairs at 3.60 Å, half at 6.15 Å and all at 7.10 Å", "energy_meV_per_magnetic_atom": -4.0}, {"order": "spins opposed in all of the V–V pairs at 3.60 Å, none at 6.15 Å and none at 7.10 Å", "energy_meV_per_magnetic_atom": -4.0}, {"order": "the ground state's order (spins opposed in all of the V–V pairs at 3.60 Å, all at 6.15 Å and none at 7.10 Å)", "energy_meV_per_magnetic_atom": -4.0}, {"order": "spins opposed in half of the V–V pairs at 3.60 Å, half at 6.15 Å and none at 7.10 Å", "energy_meV_per_magnetic_atom": -2.0}, {"order": "parallel spins", "energy_meV_per_magnetic_atom": 0}]}, "structure": {"cell": {"a": 7.106, "b": 7.177, "c": 10.053}, "sites": [["Tl", "4e", 0, 0.25, 0.6315], ["Al", "4c", 0.25, 0.25, 0.25], ["V", "4a", 0, 0, 0], ["F", "4e", 0, 0.25, 0.2847], ["F", "4e", 0, 0.25, 0.8976], ["F", "16j", 0.2206, 0.0726, 0.1263]], "relaxed_in": "r²SCAN+U (U = 1 eV on V)", "starting_structure": "a calculated one from the Alexandria database"}, "ground_state": {"method": "r²SCAN+U", "program": "dft", "energy_above_hull_meV_per_atom": 0}, "notes_on_the_results": {"notes": ["By their coarse meshes of k-points, the list's energies can be several meV off.", "Spins are opposed in all of the V–V pairs at 3.59 Å. The spins form alternating (011) layers, 2.9 Å apart.", "This is the lowest state found from ten collinear starts. The list's distances and energies, per V, are from rougher runs with fewer k-points, on the structure relaxed from parallel spins. With the two compared states relaxed and with the full k-points, this state lies 4.4 meV per V below parallel spins. The list leaves out further states, from −2.0 up."]}}